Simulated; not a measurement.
{"formula": "Hf2InC", "space_group": "P6_3/mmc", "property": "sound speeds, the Debye temperature, and rough estimates of the thermal conductivity", "method": {"name": "Christoffel's equation for sound, starting from the crystal as relaxed in rVV10", "program": "VASP 6.6.1", "run_in": "rVV10", "by_quantity": ["Debye temperature, longitudinal speed of sound, transverse speed of sound: rVV10, from the elastic constants"], "in_general": "The elastic constants, from strained cells in the ground state's own method, give the speeds and the Debye temperature. Cahill's model gives the conductivity of a glass, and Slack's formula a rough one for the crystal, with no scattering calculated and the anharmonicity guessed from Poisson's ratio. In our test on 51 measured crystals, with r²SCAN's elastic constants, Slack's was typically off by a factor of 2.6, either way. The ground state's own program gives the stresses. Our own scripts fit the elastic constants to them, and apply the published formulas."}, "values": {"longitudinal_sound_speed_of_a_polycrystal_in_km/s": 4.75, "shear_sound_speed_of_a_polycrystal_in_km/s": 2.85, "Debye_mean_of_the_sound_speeds_in_km/s": 3.15, "highest_sound_speed_in_any_direction_in_km/s": 4.92, "lowest_sound_speed_in_any_direction_in_km/s": 2.69, "acoustic_impedance_of_a_polycrystal_in_MRayl": 52.8, "Debye_temperature_from_the_elastic_constants_in_K": 358, "least_lattice_thermal_conductivity_at_300_K_by_Cahill's_model_in_W/(m_K)": 0.78, "lattice_thermal_conductivity_at_300_K_by_Slack's_formula_in_W/(m_K)": null}, "structure": {"cell": {"a": 3.345, "c": 14.913}, "sites": [["Hf", "4f", "1/3", "2/3", 0.5825], ["In", "2c", "1/3", "2/3", 0.25], ["C", "2a", 0, 0, 0]], "relaxed_in": "rVV10", "starting_structure": "a calculated one from the Materials Project"}, "notes_on_the_results": {"notes": ["Sound, from the elastic constants by VASP's rVV10: in a polycrystal 4.75 km/s lengthwise and 2.85 in shear, from a bulk modulus of 130 GPa, a shear modulus of 90.6 GPa and a density of 11.12 g/cm³. Its acoustic impedance is 52.8 MRayl.", "The three waves' speeds in km/s are 4.92, 3.01 and 2.69 along a; 4.64, 2.69 and 2.69 along c. Over all directions they range from 2.69 to 4.92.", "Debye temperature: 358 K, from a mean speed of 3.15 km/s, which is over the single crystal's directions and weights the slowest waves most.", "Cahill's model gives 0.78 W/(m K) at 300 K for the conductivity that its lattice would have as a glass, which is roughly the least that it could have.", "In rVV10 it is a metal, whose electrons carry and scatter heat, so Slack's estimate is left out."]}, "run_times": {"this_calculation": ["The learned potential PET-OMat, finite-difference Hessian to precondition DFT's relaxation, 4 runs (8 atoms): 10 to 11 s each on 4 vCPUs (AMD EPYC), summing to 41 s.", "VASP, rVV10 relaxation in a fixed cell for the elastic constants, 4 runs (8 atoms, 2,000 k-points): from 5.2 min (2 steps) to 76 min (4 steps) on 16 vCPUs (AMD EPYC), summing to 2.2 h.", "Together these used 35 vCPU-hours."]}}